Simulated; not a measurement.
{"molecule": "ZrF4(OMe2)", "what": "How (dimethyl ether)tetrafluorozirconium ionises, takes up an electron and breaks into ions, in the gas", "formula": "C2H6F4OZr", "ligands": {"OMe2": "dimethyl ether"}, "about": "Each species is calculated as one molecule in vacuum, in its lowest form found. Molecules are chosen to fill series, and some have never been made.", "series": ["The ions of MF4(OMe2), in the gas", "The ions of Zr(OMe2)X4, in the gas", "The ions of ZrF4L (L neutral), in the gas", "Ions by the loss of F from MF4(OMe2), in the gas", "Ions by the loss of X from Zr(OMe2)X4, in the gas", "Ions by the loss of F from ZrF4L (L neutral), in the gas", "Ions by the loss of OMe2 from MF4(OMe2), in the gas", "Ions by the loss of OMe2 from Zr(OMe2)X4, in the gas", "Ions by the loss of L from ZrF4L (L neutral), in the gas"], "method": {"program": "PySCF 2.15.1, with density fitting. Our own code converges most of its orbitals, by direct minimisation, moves the atoms, and does some of its sums in a faster order.", "structures": "Relaxed in ωB97X-D3(BJ) and def2-TZVP (def2-SVP on C and H past 12 atoms), with core potentials beyond Kr, and with diffuse s and p functions for an anion. Differences of its forces gave the harmonic vibrations. Hirshfeld's charges and spins rest on spherical, spin-restricted Hartree–Fock atoms in their ground configurations, with fractional fillings.", "search": "A neutral's shapes, conformers and spins were searched with the learned potential OrbMol-v2, and then with DFT. Each ion was relaxed in its likely spins, first in def2-SVP, from the neutral's structure, from forms that the potential proposed and, with up to 8 atoms, from stretched and bent ones. It's the lowest form that any start reached, even if its bonds changed. Other isomers weren't searched for, and may lie lower. For ZrF3(OMe2)⁻, a low form with other bonds that the search had passed over was then tried in ωB97M-V. Whatever its spin, such a further form is given only if, with the shared terms, it's over 0.05 eV below the first in ωB97M-V, and below it in another functional too.", "energies": "Differences of single points on those structures, with all electrons and scalar relativity (X2C), in x2c-TZVPPall with diffuse s, p and d functions (on H, x2c-TZVPall with a diffuse s). Each electronic state is the lowest found in ωB97X-D3(BJ), and the other methods start from it. Open shells are unrestricted, and so is a singlet where that was found to lower it. The main method is ωB97M-V, whose VV10 term is added after convergence, and B2GP-PLYP is a double hybrid. Each species has the spin that is lowest in ωB97M-V, unless all three other functionals put another lower. PBE0, and r²SCAN more so, tend to spread a hole or an extra electron too widely, which makes such ions too stable. An anion counts only if it holds its electron, in ωB97M-V and at its own structure, since the energy of one that doesn't depends on the basis.", "shared_terms": "Every method's value includes the same spin–orbit shift, from two-component X2C with Boettger's screening, in a split-valence basis, with 30% exact and 70% non-collinear Slater exchange, whose spin part is scaled where a transition metal's spin would otherwise change. In tests that scaling itself lowered a state by up to 0.14 eV (2% of an ionisation energy), and which states had it isn't recorded. The shift can also miss much of a degenerate level's lowering, which matters most in small radicals of heavy metals. Adiabatic values and thresholds are for 0 K, with the same unscaled zero-point energies. Vertical ones have none. An affinity is positive where the anion lies below the neutral.", "neutrals_whose_search_was_refined_in_PBE0-D3(BJ)_in_dft": ["ZrF4(OMe2)", "ZrF4", "Me2O"]}, "checks_against_measurements": ["On 24 measured vertical ionisation energies of transition metals' compounds (d⁰ and d¹⁰ halides and oxides, metallocenes and two carbonyls), ωB97M-V is off by a mean of 0.22 eV (2.3%), which passes the limit of 5% that was set beforehand, as do its trends. It had no case like this one, so this counts as unchecked.", "On 23 measured adiabatic ionisation energies of transition metals' compounds (small oxides, carbonyls, Cp compounds and three monofluorides), ωB97M-V is off by a mean of 0.22 eV (2.9%), which passes the limit of 5% that was set beforehand, as do its trends. It had no case like this one, so this counts as unchecked.", "On 36 measured adiabatic electron affinities of transition metals' compounds (mostly oxides and carbonyls, with only two halides), ωB97M-V is off by a mean of 0.20 eV (9.8%), which passes the limit of 12% that was set beforehand, as do its trends. It had no case like this one, so this counts as unchecked.", "On 14 measured vertical detachment energies (two thirds of them of metal halides' closed-shell anions), ωB97M-V is off by a mean of 0.13 eV (2.7%), but that is too few to judge. It gave no value for 1 more. Its mean signed error is -2.0%, and its largest is 0.22 eV. Its differences between related molecules are 17% off, and 5 of the 5 that are clearly not zero have the right sign. The other methods' mean errors are PBE0-D3(BJ) 11.1% on 14, r²SCAN-D4 15.0% on 14, B2GP-PLYP-D3(BJ) 5.4% on 14, CCSD(T) 1.2% on 14.", "On 16 measured thresholds of dissociative ionisation (of halomethanes, three hydrides and three carbonyls), ωB97M-V is off by a mean of 0.25 eV (2.1%), which passes the limit of 3% that was set beforehand, as do its trends. It had no case like this one, so this counts as unchecked.", "Vertical affinities and the other thresholds have no check of their own."], "check_of_the_search": "120 of these molecules, of up to 25 atoms, were drawn at random and calculated again from other starts, with twice the search. Of 63 main-group ones, 59 kept their ionisation energies and adiabatic affinity within 0.05 eV (about 0.5% of an ionisation energy), and in 1 a value changed by over 0.2 eV or only one search found the ion. Of 57 with a transition metal, 54 kept their ionisation energies and adiabatic affinity within 0.05 eV (about 0.5% of an ionisation energy), and in none a value changed by over 0.2 eV or only one search found the ion.", "check_in_a_second_code": "Psi4 1.11 repeated ωB97M-V's single points for 56 small molecules drawn at random, from its own first guess and with no search for the electronic state. Of 99 adiabatic ionisation energies and affinities, 88 agree within 0.02 eV (about 0.2% of an ionisation energy, or 1% of an affinity), and 9 differ by over 0.1 eV. In 8 of those Psi4's total energies are the higher, as they would be if it stopped in a higher state. The median difference is 0.3 meV. ", "ionisation": {"vertical_ionisation_energy": {"eV": {"ωB97M-V": 11.66, "PBE0-D3(BJ)": 11.44, "r²SCAN-D4": 11.11, "B2GP-PLYP-D3(BJ)": 11.77}, "agreement": "They agree on its sign, and span 0.66 eV (6% of ωB97M-V's).", "of_which_eV": {"spin–orbit": 0.0}}, "adiabatic_ionisation_energy": {"the_ion_is": "loosely held pieces", "eV": {"ωB97M-V": 10.32, "PBE0-D3(BJ)": 10.06, "r²SCAN-D4": 10.01, "B2GP-PLYP-D3(BJ)": 10.46}, "agreement": "They agree on its sign, and span 0.45 eV (4% of ωB97M-V's).", "of_which_eV": {"zero-point": -0.14, "spin–orbit": 0.0}}, "the_ion's_relaxation_from_the_neutral's_structure_in_ωB97M-V_eV": -1.19, "the_orbital_that_is_emptied_in_ωB97M-V": {"percent_on": {"O 2p": 64, "H 1s": 21, "C 2p": 10}, "rms_radius_Å": 1.5, "without_that_electron_it_is_a": "doublet"}, "notes": ["ZrF4(OMe2)⁺ has 1 stretched or broken Zr–O bond (4.31 Å). Without the long bond, its pieces are ZrF4 (Hirshfeld charge +0.10) and C2H6O (Hirshfeld charge +0.90).", "A spectrum is unlikely to show the adiabatic value, since that form is so unlike the neutral, and a barrier may lie between them.", "In the search's def2-SVP, the lowest form with the neutral's bonds is a doublet 0.1 eV higher, which may not be a minimum."]}, "attachment": {"adiabatic_electron_affinity": {"eV": {"ωB97M-V": -0.08, "PBE0-D3(BJ)": -0.08, "r²SCAN-D4": -0.04, "B2GP-PLYP-D3(BJ)": -0.14}, "agreement": "They leave its sign open, as one is within 0.05 eV of zero, and span 0.10 eV (125% of ωB97M-V's).", "of_which_eV": {"zero-point": 0.06, "spin–orbit": 0.0}}, "anion's_vertical_detachment_energy": {"eV": {"ωB97M-V": 1.05, "PBE0-D3(BJ)": 1.12, "r²SCAN-D4": 1.07, "B2GP-PLYP-D3(BJ)": 1.02}, "agreement": "They agree on its sign, and span 0.10 eV (10% of ωB97M-V's).", "of_which_eV": {"spin–orbit": 0.0}}, "the_extra_electron's_orbital_in_the_relaxed_anion_in_ωB97M-V": {"percent_on": {"Zr 4d": 62, "Zr 5s": 25, "F 2p": 6, "beyond the free atoms' filled and partly filled shells": 5}, "rms_radius_Å": 1.8, "without_that_electron_it_is_a": "singlet"}, "notes": ["At the neutral's structure, ZrF4(OMe2)⁻ isn't bound in these calculations, so no vertical affinity is given.", "In ωB97M-V the anion lies above the neutral and a free electron, so it's at best metastable.", "With its dipole of 5.4 D in ωB97M-V, the neutral may hold an electron very weakly at its own structure, farther out than these bases reach."]}, "breaking": {"a_threshold_is": "The least energy that an electron has to bring, for two parts at rest in their lowest forms. An ion can appear later than that, since no barrier or rate of breaking is calculated, and attachment happens only at the molecule's resonances, which aren't calculated either. A negative threshold means that the step gives out energy. To break a bond into neutrals or an ion pair, an electron usually has to excite the molecule first, which can take several eV more than the energy given. Only the breaks that are listed were calculated, and another, such as one within a ligand or the loss of H2 or HX, may need less.", "breaks": [{"parts": [{"species": "ZrF3(OMe2)", "name": "(dimethyl ether)trifluorozirconium", "spins": {"ZrF3(OMe2)": "doublet", "ZrF3(OMe2)⁺": "singlet", "ZrF3(OMe2)⁻": "singlet"}, "in_ωB97M-V_eV": {"adiabatic ionisation energy": 5.73}}, {"species": "F", "name": "fluorine atom", "spins": {"F": "doublet", "F⁺": "triplet", "F⁻": "singlet"}, "in_ωB97M-V_eV": {"adiabatic ionisation energy": 17.43, "adiabatic electron affinity": 3.34}}], "thresholds": [{"bond dissociation energy at 0 K": "ZrF4(OMe2) → ZrF3(OMe2) + F", "eV": {"ωB97M-V": 6.78, "PBE0-D3(BJ)": 6.61, "r²SCAN-D4": 6.76, "B2GP-PLYP-D3(BJ)": 6.78}, "agreement": "They agree on its sign, and span 0.17 eV (3% of ωB97M-V's).", "of_which_eV": {"zero-point": -0.08, "spin–orbit": 0.0}}, {"dissociative ionisation": "e⁻ + ZrF4(OMe2) → ZrF3(OMe2)⁺ + F + 2 e⁻", "eV": {"ωB97M-V": 12.51, "PBE0-D3(BJ)": 12.34, "r²SCAN-D4": 12.5, "B2GP-PLYP-D3(BJ)": 12.47}, "agreement": "They agree on its sign, and span 0.17 eV (1% of ωB97M-V's).", "of_which_eV": {"zero-point": -0.06, "spin–orbit": 0.0}, "dissociation_energy_of_ZrF4(OMe2)⁺_into_these_in_ωB97M-V_eV": 2.18}, {"dissociative ionisation": "e⁻ + ZrF4(OMe2) → ZrF3(OMe2) + F⁺ + 2 e⁻", "eV": {"ωB97M-V": 24.21, "PBE0-D3(BJ)": 24.04, "r²SCAN-D4": 24.28, "B2GP-PLYP-D3(BJ)": 24.15}, "agreement": "They agree on its sign, and span 0.24 eV (1% of ωB97M-V's).", "of_which_eV": {"zero-point": -0.08, "spin–orbit": 0.0}, "dissociation_energy_of_ZrF4(OMe2)⁺_into_these_in_ωB97M-V_eV": 13.88}, {"dissociative attachment": "e⁻ + ZrF4(OMe2) → ZrF3(OMe2)⁻ + F", "eV": {"ωB97M-V": 6.32, "PBE0-D3(BJ)": 6.26, "r²SCAN-D4": 6.42, "B2GP-PLYP-D3(BJ)": 6.31}, "agreement": "They agree on its sign, and span 0.16 eV (3% of ωB97M-V's).", "of_which_eV": {"zero-point": -0.1, "spin–orbit": 0.0}, "dissociation_energy_of_ZrF4(OMe2)⁻_into_these_in_ωB97M-V_eV": 6.24}, {"dissociative attachment": "e⁻ + ZrF4(OMe2) → ZrF3(OMe2) + F⁻", "eV": {"ωB97M-V": 3.44, "PBE0-D3(BJ)": 3.39, "r²SCAN-D4": 3.47, "B2GP-PLYP-D3(BJ)": 3.43}, "agreement": "They agree on its sign, and span 0.08 eV (2% of ωB97M-V's).", "of_which_eV": {"zero-point": -0.08, "spin–orbit": 0.0}, "dissociation_energy_of_ZrF4(OMe2)⁻_into_these_in_ωB97M-V_eV": 3.36}, {"ion pair": "e⁻ + ZrF4(OMe2) → ZrF3(OMe2)⁺ + F⁻ + e⁻", "eV": {"ωB97M-V": 9.17, "PBE0-D3(BJ)": 9.12, "r²SCAN-D4": 9.21, "B2GP-PLYP-D3(BJ)": 9.12}, "agreement": "They agree on its sign, and span 0.09 eV (1% of ωB97M-V's).", "of_which_eV": {"zero-point": -0.06, "spin–orbit": 0.0}}]}, {"parts": [{"species": "ZrF4", "name": "zirconium tetrafluoride", "spins": {"ZrF4": "singlet", "ZrF4⁺": "doublet", "ZrF4⁻": "doublet"}, "in_ωB97M-V_eV": {"adiabatic ionisation energy": 13.81, "adiabatic electron affinity": 0.55}}, {"species": "Me2O", "name": "dimethyl ether", "spins": {"Me2O": "singlet", "Me2O⁺": "doublet"}, "in_ωB97M-V_eV": {"adiabatic ionisation energy": 9.73}, "notes": ["No form of Me2O⁻ was found that holds its electron and lies less than 1 eV above Me2O, in ωB97X-D3(BJ) and without zero-point energy."]}], "thresholds": [{"bond dissociation energy at 0 K": "ZrF4(OMe2) → ZrF4 + Me2O", "eV": {"ωB97M-V": 0.87, "PBE0-D3(BJ)": 0.78, "r²SCAN-D4": 0.84, "B2GP-PLYP-D3(BJ)": 0.93}, "agreement": "They agree on its sign, and span 0.15 eV (17% of ωB97M-V's).", "of_which_eV": {"zero-point": -0.07, "spin–orbit": 0.0}}, {"dissociative ionisation": "e⁻ + ZrF4(OMe2) → ZrF4⁺ + Me2O + 2 e⁻", "eV": {"ωB97M-V": 14.68, "PBE0-D3(BJ)": 14.43, "r²SCAN-D4": 14.3, "B2GP-PLYP-D3(BJ)": 14.96}, "agreement": "They agree on its sign, and span 0.66 eV (4% of ωB97M-V's).", "of_which_eV": {"zero-point": -0.09, "spin–orbit": 0.0}, "dissociation_energy_of_ZrF4(OMe2)⁺_into_these_in_ωB97M-V_eV": 4.36}, {"dissociative ionisation": "e⁻ + ZrF4(OMe2) → ZrF4 + Me2O⁺ + 2 e⁻", "eV": {"ωB97M-V": 10.61, "PBE0-D3(BJ)": 10.37, "r²SCAN-D4": 10.3, "B2GP-PLYP-D3(BJ)": 10.75}, "agreement": "They agree on its sign, and span 0.45 eV (4% of ωB97M-V's).", "of_which_eV": {"zero-point": -0.17, "spin–orbit": 0.0}, "dissociation_energy_of_ZrF4(OMe2)⁺_into_these_in_ωB97M-V_eV": 0.28}, {"dissociative attachment": "e⁻ + ZrF4(OMe2) → ZrF4⁻ + Me2O", "eV": {"ωB97M-V": 0.32, "PBE0-D3(BJ)": 0.23, "r²SCAN-D4": 0.26, "B2GP-PLYP-D3(BJ)": 0.38}, "agreement": "They agree on its sign, and span 0.15 eV (47% of ωB97M-V's).", "of_which_eV": {"zero-point": -0.11, "spin–orbit": 0.0}, "dissociation_energy_of_ZrF4(OMe2)⁻_into_these_in_ωB97M-V_eV": 0.24}, {"ion pair": "e⁻ + ZrF4(OMe2) → ZrF4⁻ + Me2O⁺ + e⁻", "eV": {"ωB97M-V": 10.06, "PBE0-D3(BJ)": 9.81, "r²SCAN-D4": 9.73, "B2GP-PLYP-D3(BJ)": 10.2}, "agreement": "They agree on its sign, and span 0.47 eV (5% of ωB97M-V's).", "of_which_eV": {"zero-point": -0.21, "spin–orbit": 0.0}}]}], "notes": ["In ωB97M-V the lowest dissociative ionisation here is e⁻ + ZrF4(OMe2) → ZrF4 + Me2O⁺ + 2 e⁻, at 10.61 eV. It's the lowest in the other methods too.", "In ωB97M-V the lowest dissociative attachment here is e⁻ + ZrF4(OMe2) → ZrF4⁻ + Me2O, at 0.32 eV. It's the lowest in the other methods too."]}, "structures": [{"species": "ZrF4(OMe2)", "spin": "singlet", "in_ωB97X-D3(BJ)": {"parts": [{"part": "Zr", "count": 1, "Hirshfeld_charge_e": 0.89}, {"part": "F", "count": 3, "distances_Å": {"Zr–F": 1.923}, "Hirshfeld_charge_e": -0.28}, {"part": "F", "count": 1, "distances_Å": {"Zr–F": 1.911}, "Hirshfeld_charge_e": -0.28}, {"part": "OMe2", "count": 1, "distances_Å": {"Zr–O": 2.355}, "Hirshfeld_charge_e": 0.25}], "angles_degrees": {"F–Zr–F": [100, 116, 120], "F–Zr–O": [80, 81, 180]}, "zero_point_energy_eV": 2.474, "atoms_Å": "Zr 0.000 0.000 0.000; F 0.799 0.605 1.641; F -0.215 -1.853 0.413; F -1.824 0.451 -0.405; F 1.178 -0.136 -1.513; C -0.303 2.752 -1.733; O 0.267 2.285 -0.505; C 1.534 2.893 -0.227; H -0.417 3.847 -1.691; H 0.343 2.472 -2.581; H -1.288 2.282 -1.834; H 1.415 3.987 -0.190; H 2.264 2.620 -1.007; H 1.866 2.522 0.750"}}, {"species": "ZrF4(OMe2)⁺", "spin": "doublet", "⟨S²⟩_in_ωB97M-V": 0.75, "starts_relaxed": {"by the learned potential": 24, "by DFT": 3}, "in_ωB97X-D3(BJ)": {"parts": [{"part": "Zr", "count": 1, "Hirshfeld_charge_e": 1.1, "Hirshfeld_spin": 0.0}, {"part": "F", "count": 2, "distances_Å": {"Zr–F": 1.925}, "Hirshfeld_charge_e": -0.26, "Hirshfeld_spin": 0.0}, {"part": "F", "count": 2, "distances_Å": {"Zr–F": 1.881}, "Hirshfeld_charge_e": -0.24, "Hirshfeld_spin": 0.0}, {"part": "OMe2", "count": 1, "distances_Å": {"Zr–O": 4.31}, "Hirshfeld_charge_e": 0.9, "Hirshfeld_spin": 0.99}], "angles_degrees": {"F–Zr–F": [97, 111, 114], "F–Zr–O": [49, 50, 112, 135]}, "zero_point_energy_eV": 2.338, "atoms_Å": "Zr 0.000 0.000 0.000; F 1.206 0.812 1.261; F 0.930 -0.989 -1.302; F -1.333 -0.984 0.889; F -0.720 1.622 -0.739; C 0.055 4.521 0.161; O 0.242 4.045 1.470; C 1.530 3.836 1.992; H -0.787 5.235 0.205; H 0.977 4.926 -0.276; H -0.331 3.635 -0.403; H 1.478 4.078 3.068; H 2.303 4.377 1.431; H 1.672 2.726 1.927"}}, {"species": "ZrF4(OMe2)⁻", "spin": "doublet", "⟨S²⟩_in_ωB97M-V": 0.75, "starts_relaxed": {"by the learned potential": 24, "by DFT": 3}, "in_ωB97X-D3(BJ)": {"parts": [{"part": "Zr", "count": 1, "Hirshfeld_charge_e": 0.43, "Hirshfeld_spin": 0.87}, {"part": "F", "count": 1, "distances_Å": {"Zr–F": 2.033}, "Hirshfeld_charge_e": -0.37, "Hirshfeld_spin": 0.04}, {"part": "F", "count": 1, "distances_Å": {"Zr–F": 1.986}, "Hirshfeld_charge_e": -0.37, "Hirshfeld_spin": 0.02}, {"part": "F", "count": 2, "distances_Å": {"Zr–F": 2.006}, "Hirshfeld_charge_e": -0.36, "Hirshfeld_spin": 0.02}, {"part": "OMe2", "count": 1, "distances_Å": {"Zr–O": 2.595}, "Hirshfeld_charge_e": 0.02, "Hirshfeld_spin": 0.04}], "angles_degrees": {"F–Zr–F": [95, 133, 154], "F–Zr–O": [71, 80, 81, 155]}, "zero_point_energy_eV": 2.414, "atoms_Å": "Zr 0.000 0.000 0.000; F 1.137 1.574 -0.603; F -1.928 -0.440 -0.177; F -0.133 0.600 1.910; F 0.600 -1.224 -1.472; C 2.889 0.573 1.678; O 2.453 -0.404 0.746; C 3.329 -0.511 -0.366; H 2.145 0.602 2.484; H 2.934 1.566 1.198; H 3.885 0.300 2.077; H 4.337 -0.819 -0.026; H 2.903 -1.265 -1.039; H 3.389 0.453 -0.900"}}], "run_times": ["ωB97X-D3(BJ) relaxations of a neutral species, with its vibrations, and its single points in four functionals and with spin–orbit coupling, and its ions at that structure, its Hartree–Fock orbitals and its dipole in small fields, in PySCF, 2 runs (13 to 14 atoms): 656 to 1,115 s each on 8 vCPUs (AMD EPYC).", "search over the ions' shapes, conformers and spins, with the learned potential OrbMol-v2, 4 runs (5 to 14 atoms): 17 to 69 s each on 4 vCPUs (AMD EPYC, Intel Xeon).", "ωB97X-D3(BJ) relaxations of a cation, with its vibrations, and its single points in four functionals and with spin–orbit coupling, in PySCF, 2 runs (13 to 14 atoms): 469 to 1,336 s each on 8 vCPUs (AMD EPYC).", "ωB97X-D3(BJ) relaxations of an anion, with its vibrations, and its single points in four functionals and with spin–orbit coupling, in PySCF, 2 runs (13 to 14 atoms): 1,483 to 1,558 s each on 8 vCPUs (AMD EPYC).", "search over shapes, conformers and spins, with the learned potential OrbMol-v2 (13 atoms): 44 s on 4 vCPUs (AMD EPYC).", "ωB97X-D3(BJ) relaxations of an anion, with its vibrations, and its single points in four functionals and with spin–orbit coupling, in PySCF, 3 runs (1 to 13 atoms): 13 to 520 s each on 4 vCPUs (AMD EPYC).", "ωB97X-D3(BJ) relaxations of a neutral species, with its vibrations, and its single points in four functionals and with spin–orbit coupling, and its ions at that structure, its Hartree–Fock orbitals and its dipole in small fields, in PySCF, 3 runs (1 to 9 atoms): 14 to 419 s each on 4 vCPUs (AMD EPYC).", "ωB97X-D3(BJ) relaxations of a cation, with its vibrations, and its single points in four functionals and with spin–orbit coupling, in PySCF, 3 runs (1 to 9 atoms): 10 to 886 s each on 4 vCPUs (AMD EPYC).", "ωB97X-D3(BJ) relaxations of an anion, in PySCF (9 atoms): 27 s on 4 vCPUs (AMD EPYC)."]}